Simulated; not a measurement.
{"formula": "AuInS2", "space_group": "P2/c", "property": "band gap", "method": {"name": "HSE06, without phonons or spin–orbit coupling, but for the values that name the coupling", "program": "dft", "known_error": "In our tests on 150 semiconductors to which it gave 1 to 4 eV, HSE06 missed the measured gap by 0.3 eV on average, and was up to about 1 eV too narrow in ionic ones."}, "notes": ["HSE06's band edges were sought on its k-mesh, at points where the ground state's bands lie at or near their edges, and where its own levels pointed to a narrower gap. So a place that symmetry doesn't fix is usually taken from those bands, and is only rough.", "The change that spin–orbit coupling makes to the gap is from HSE06 made self-consistent with it.", "In our tests on 16 gaps under 4 eV, HSE06 with the coupling was 0.2 eV narrower than measured on average, and it can be 1 eV narrower in an ionic crystal.", "Coordinates of k are in the reciprocal axes of the conventional cell."], "structure": {"cell": {"a": 6.984, "b": 3.929, "c": 6.62, "beta": 95.18}, "sites": [["Au", "2a", 0, 0, 0], ["In", "2f", 0.5, 0.2135, 0.25], ["S", "4g", 0.2978, 0.2569, 0.5556]], "relaxed_in": "r²SCAN", "starting_structure": "a calculated one from the Alexandria database"}, "values": {"band_gap_eV": 1.49, "gap_type": "indirect", "valence_top_at": "zone-boundary point k = (0, 0.5, 0)", "conduction_bottom_at": "near k = (0, 0.03, 0)", "least_direct_gap_eV": 1.88, "least_direct_gap_at": "Γ", "band_gap_with_spin_orbit_eV": 1.39, "least_direct_gap_with_spin_orbit_eV": 1.79}, "ground_state": {"method": "r²SCAN", "program": "dft", "energy_above_hull_meV_per_atom": 30, "band_gap_eV": 1.0, "band_gap_with_spin_orbit_eV": 0.9, "magnetic_order": "none"}, "notes_on_the_results": {"notes": ["The remaining notes are on the crystal's structure and ground state.", "The crystal lies 30 meV per atom above another structure of this formula, one from OQMD in space group R-3m."]}, "run_times": {"this_property": ["HSE06 single point with band energies, 2 runs (8 atoms): 12 s (45 k-points, bands at 2 k-points) and 14 s (105 k-points, bands at 8 k-points) on 16 vCPUs.", "HSE06+SOC single point with band energies (8 atoms, 45 k-points, bands at 2 k-points): 77 s on 16 vCPUs (Intel Xeon).", "Together these used 27 vCPU-minutes."]}}